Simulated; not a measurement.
{"formula": "HoAgZrS4", "space_group": "Imma", "property": "effective masses", "method": {"name": "r²SCAN without spin–orbit coupling or phonons, as the bare bands' conductivity masses, averaged over each edge's carriers at 300 K", "program": "Our DFT code and BoltzTraP2 26.3.1", "known_error": "We have no test with 4f electrons in the core, and in our tests against HSE06 with spin–orbit coupling, r²SCAN's mean masses were 8% off for the electrons of 12 semiconductors and 13% off for the holes of nine, which were mostly too light."}, "notes": ["A carrier's mass is the harmonic mean over directions.", "The distance to the next band is the least at one k-point, among the states within 0.1 eV of the edge.", "Real 4f levels, which are left out, can lie within the gap, and then take the place of a band edge.", "The remaining notes are on the crystal's structure and ground state.", "Ho is calculated as trivalent, with its 4f electrons held in the core, so their moment and levels are left out. Its PAW file is pslibrary's, regenerated with an added f projector that was set by agreement with VASP.", "r²SCAN puts Cu's and Ag's filled d levels too high, so such a compound's gap is typically 0.6 to 1.1 eV too narrow, and can close."], "values": {"electron_mass_mₑ": 0.44, "electron_masses_by_direction_mₑ": {"along b": 0.35, "along a": 0.38, "along c": 0.77}, "electron_density_of_states_mass_mₑ": 0.42, "effective_density_of_conduction_states_at_300_K_per_cm3": 6.9e+18, "conduction_bottom_at": "Γ", "distance_to_the_next_conduction_band_eV": 0.24, "hole_mass_mₑ": 0.57, "hole_masses_by_direction_mₑ": {"along a": 0.28, "along c": 0.79, "along b": 2.2}, "hole_density_of_states_mass_mₑ": 0.74, "effective_density_of_valence_states_at_300_K_per_cm3": 1.6e+19, "valence_top_at": "Γ", "distance_to_the_next_valence_band_eV": 0.08}, "structure": {"cell": {"a": 7.616, "b": 7.859, "c": 10.983}, "sites": [["Ag", "4e", 0, 0.25, 0.6276], ["Ho", "4a", 0, 0, 0], ["Zr", "4c", 0.25, 0.25, 0.25], ["S", "8h", 0, 0.0249, 0.2478], ["S", "8i", 0.2414, 0.25, 0.0173]], "relaxed_in": "r²SCAN", "starting_structure": "a calculated one from the Alexandria database"}, "ground_state": {"method": "r²SCAN", "program": "our DFT code", "energy_above_hull_meV_per_atom": 0, "magnetic_order_without_4f_moments": "none"}, "run_times": {"this_property": ["Our DFT code, r²SCAN single point with band energies, 6 runs (14 atoms, 72 k-points): from 8 s (bands at 260 k-points) to 36 s (bands at 320 k-points) on 16 vCPUs, summing to 1.7 min.", "BoltzTraP2, band interpolation and Boltzmann transport (14 atoms, 6 bands, 587 irreducible k-points): 12 s on 4 vCPUs (AMD EPYC).", "Together these used 28 vCPU-minutes."]}}